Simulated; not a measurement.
{"material": "amorphous Al₅₉Hf₄₁ oxynitride with 26% N", "family": "amorphous high-κ oxides", "design": {"base": "Al", "second": "Hf", "second_percent": 41, "third": null, "third_percent": 0, "fourth": null, "fourth_percent": 0, "nitrogen": 26}, "nominal_atomic_percent": {"Al": 23.52, "Hf": 16.34, "N": 15.64, "O": 44.5}, "method": "One cell of this glass, which learned potentials quenched from the melt and DFT then relaxed. One cell's values scatter about the glass's. Springs kept the hot anions from pairing. So fast a quench leaves more disorder than a real glass has, and the composition may really crystallise or unmix. VASP then calculated the cells in r²SCAN+rVV10 at one k-point, without spin. A cell counts as relaxed if no force is over 0.15 eV/Å. A learned potential proposes how the ions follow a strain or a field, and directions in which it slides are pinned. That can leave one cell's modulus a fifth too high. The moduli are Voigt's averages, an upper bound. Neighbours are counted within 1.32 times the cation's usual distance to its three nearest anions, and their means are over the cations. The mean bond length averages each kind of bond's median. The formation energy is from the elements' crystals and molecules, whose runs had their own cutoff and k-meshes, with no correction. The electrons' responses are plain r²SCAN's. The spectrum is of independent electrons on a finer mesh, with the empty bands raised by HSE06's shift. Tauc's line is fitted where α is 30,000 to 200,000 per cm, and no gap is given where it ends well below the cells' lowest transitions. The index is at 633 nm, from ε∞ in a finite field, with that spectrum's dispersion.", "check_against_measurements": {"summary": "Against measurements on dense films and bulk glasses of oxides and oxynitrides, this method's mean error, and its root-mean-square error in a change, were: density 1% low and 5% (45 cases); Young's modulus 18% low and 21% (29 cases); index 1% high and 3% (34 cases); dielectric constant κ 3% low and 37% (76 cases); Tauc gap 13% low and 23% (31 cases, and 1 with no value). Over amorphous materials of all sorts, they were 1% high and 2% for 50 bond lengths, and 1% high and 13% for 53 coordination numbers. No formation energy or thermal conductivity was compared.", "properties": {"density": {"bar": "met", "least_change_taken_as_resolved": "12%"}, "Young's modulus": {"bar": "missed, with an error in a change of 21% (23% among films), against a bar of 11% and 64% for predicting no change", "least_change_taken_as_resolved": "26%"}, "refractive index": {"bar": "missed, with an error in a change of 4.1% among films, against a bar of 3.5% and 19% for predicting no change", "least_change_taken_as_resolved": "7%"}, "dielectric constant κ": {"bar": "missed, with an error in a change of 37% (45% among films), against a bar of 15% and 90% for predicting no change", "least_change_taken_as_resolved": "57%"}, "Tauc gap": {"bar": "missed, with an error in a change of 23%, against a bar of 9% and 39% for predicting no change", "least_change_taken_as_resolved": "26%"}, "mean bond length": {"bar": "missed, with an error in a change of 2.7% among films, against a bar of 2% and 22% for predicting no change", "least_change_taken_as_resolved": "4%"}, "mean coordination number": {"bar": "missed, with an error in a change of 13% (15% among films), against a bar of 10% and 69% for predicting no change", "least_change_taken_as_resolved": "17%"}}}, "atoms_in_the_cell": {"Al": 24, "Hf": 17, "N": 16, "O": 46}, "density_g_per_cm3": 6.64, "youngs_modulus_gpa": 186.159, "mean_coordination": 5.171, "mean_bond_length_angstrom": 1.973, "formation_energy_ev_per_atom": -2.884, "static_dielectric_constant": 16.275, "refractive_index": 2.076, "tauc_gap_ev": 4.154, "bulk_modulus_gpa": 159.053, "shear_modulus_gpa": 71.329, "electronic_dielectric_constant": 4.155, "hse06_gap_between_levels_at_gamma_ev": 4.129, "failures": [], "structure_from_the_learned_potential": {"cubic_cell_side_angstrom": 10.53, "positions_angstrom": {"Al": [[5.598, 0.823, 1.809], [7.641, 2.139, 8.971], [1.842, 7.297, 1.821], [8.851, 1.978, 1.162], [4.436, 6.025, 0.776], [4.839, 3.089, 10.415], [7.151, 2.694, 3.562], [1.867, 3.949, 1.9], [3.792, 4.838, 8.493], [10.253, 1.979, 3.781], [6.727, 8.745, 0.431], [4.565, 3.699, 2.516], [8.416, 4.239, 5.538], [10.455, 7.124, 5.95], [9.336, 6.954, 0.788], [6.986, 8.498, 8.226], [9.593, 4.567, 9.931], [1.796, 9.926, 7.745], [6.963, 1.202, 6.206], [6.068, 6.426, 6.915], [6.869, 5.231, 9.301], [4.645, 9.256, 6.522], [10.216, 2.129, 6.974], [0.68, 4.58, 7.365]], "Hf": [[2.15, 9.983, 4.741], [7.988, 7.124, 4.192], [4.526, 8.431, 2.86], [9.552, 9.928, 6.391], [2.83, 7.133, 6.014], [10.336, 5.007, 3.482], [5.29, 4.293, 5.272], [1.606, 6.96, 9.107], [9.807, 9.998, 9.562], [7.51, 10.011, 3.414], [3.872, 9.255, 9.932], [1.621, 2.139, 9.499], [4.22, 1.568, 7.917], [0.04, 9.64, 2.277], [7.488, 4.631, 1.621], [2.717, 0.966, 1.916], [2.518, 2.604, 5.079]], "N": [[5.79, 4.705, 0.239], [5.838, 9.2, 9.433], [1.106, 3.302, 3.615], [8.879, 3.391, 3.868], [3.77, 8.73, 4.921], [1.651, 2.426, 0.902], [0.231, 0.685, 8.08], [3.213, 8.469, 7.715], [8.708, 6.131, 2.516], [6.436, 8.328, 3.654], [0.875, 8.96, 6.018], [4.48, 2.182, 1.474], [4.183, 10.013, 1.496], [3.45, 3.152, 9.113], [6.124, 4.262, 3.287], [2.958, 0.409, 9.135]], "O": [[7.051, 5.54, 5.644], [0.16, 7.821, 1.51], [1.163, 5.571, 2.069], [8.523, 8.5, 0.2], [9.125, 8.826, 3.441], [8.914, 8.035, 5.83], [0.487, 10.511, 0.558], [8.656, 1.221, 10.119], [5.596, 7.493, 1.075], [6.89, 2.873, 5.517], [7.256, 2.515, 1.667], [9.581, 3.795, 6.764], [9.418, 3.668, 0.973], [9.217, 0.923, 2.565], [1.29, 6.423, 4.922], [8.488, 9.407, 8.062], [2.404, 8.0, 0.199], [8.2, 1.548, 7.418], [3.537, 6.841, 2.276], [9.454, 5.749, 5.122], [0.995, 0.583, 3.316], [8.056, 3.851, 9.077], [5.868, 2.05, 9.197], [0.705, 8.762, 8.808], [2.426, 5.478, 7.53], [3.523, 6.073, 9.733], [8.204, 5.768, 10.518], [4.183, 2.927, 6.336], [6.056, 8.212, 6.715], [0.076, 6.103, 10.152], [6.24, 1.126, 3.535], [7.152, 6.722, 8.34], [6.908, 10.212, 1.448], [4.556, 6.114, 5.822], [5.486, 0.361, 6.743], [3.483, 4.547, 1.435], [0.381, 3.756, 8.989], [7.888, 0.024, 5.324], [3.683, 3.928, 4.073], [5.491, 4.956, 7.888], [2.708, 0.58, 6.435], [3.278, 1.135, 3.885], [1.918, 8.869, 2.896], [0.196, 6.32, 7.493], [1.362, 3.023, 6.717], [10.246, 1.219, 5.431]]}}, "structure_relaxed_by_dft": {"cubic_cell_side_angstrom": 10.51, "positions_angstrom": {"Al": [[5.596, 0.846, 1.808], [7.631, 2.137, 8.951], [1.843, 7.283, 1.82], [8.829, 1.961, 1.152], [4.427, 6.015, 0.768], [4.816, 3.087, 10.407], [7.143, 2.691, 3.567], [1.857, 3.941, 1.879], [3.79, 4.818, 8.458], [10.235, 1.986, 3.77], [6.711, 8.747, 0.425], [4.554, 3.712, 2.518], [8.398, 4.234, 5.527], [10.407, 7.12, 5.933], [9.323, 6.937, 0.803], [6.98, 8.486, 8.195], [9.568, 4.567, 9.907], [1.794, 9.9, 7.744], [6.951, 1.2, 6.192], [6.049, 6.421, 6.899], [6.857, 5.226, 9.281], [4.62, 9.232, 6.513], [10.19, 2.121, 6.965], [0.682, 4.564, 7.347]], "Hf": [[2.14, 9.967, 4.734], [7.953, 7.108, 4.196], [4.501, 8.42, 2.849], [9.536, 9.916, 6.378], [2.788, 7.113, 5.991], [10.367, 5.028, 3.515], [5.277, 4.288, 5.279], [1.617, 6.942, 9.082], [9.788, 9.962, 9.553], [7.494, 9.997, 3.404], [3.877, 9.222, 9.926], [1.609, 2.129, 9.464], [4.22, 1.553, 7.919], [0.029, 9.626, 2.278], [7.488, 4.61, 1.621], [2.69, 0.957, 1.902], [2.525, 2.59, 5.073]], "N": [[5.783, 4.695, 0.24], [5.831, 9.203, 9.396], [1.124, 3.29, 3.591], [8.873, 3.389, 3.866], [3.75, 8.697, 4.912], [1.634, 2.419, 0.89], [0.233, 0.665, 8.053], [3.193, 8.433, 7.706], [8.71, 6.119, 2.521], [6.412, 8.323, 3.642], [0.881, 8.904, 6.009], [4.451, 2.184, 1.489], [4.185, 10.003, 1.482], [3.439, 3.141, 9.101], [6.12, 4.267, 3.284], [2.946, 0.403, 9.129]], "O": [[7.032, 5.533, 5.636], [0.163, 7.806, 1.53], [1.162, 5.567, 2.056], [8.514, 8.498, 0.223], [9.102, 8.805, 3.453], [8.87, 8.027, 5.833], [0.502, 10.495, 0.56], [8.651, 1.214, 10.088], [5.566, 7.496, 1.046], [6.879, 2.873, 5.515], [7.23, 2.491, 1.666], [9.578, 3.792, 6.739], [9.383, 3.65, 0.955], [9.204, 0.919, 2.556], [1.248, 6.389, 4.858], [8.475, 9.396, 8.051], [2.401, 7.97, 0.204], [8.199, 1.553, 7.394], [3.533, 6.812, 2.276], [9.412, 5.751, 5.13], [0.993, 0.583, 3.313], [8.042, 3.85, 9.049], [5.861, 2.047, 9.192], [0.71, 8.742, 8.815], [2.425, 5.442, 7.494], [3.524, 6.057, 9.695], [8.187, 5.767, 10.501], [4.172, 2.922, 6.343], [6.04, 8.2, 6.695], [0.074, 6.097, 10.133], [6.225, 1.13, 3.54], [7.141, 6.714, 8.321], [6.897, 10.21, 1.439], [4.532, 6.11, 5.818], [5.477, 0.358, 6.724], [3.473, 4.536, 1.421], [0.374, 3.753, 8.969], [7.88, 0.032, 5.31], [3.683, 3.92, 4.074], [5.487, 4.948, 7.87], [2.72, 0.547, 6.439], [3.271, 1.119, 3.889], [1.939, 8.875, 2.873], [0.231, 6.32, 7.463], [1.368, 2.995, 6.718], [10.244, 1.21, 5.416]]}}, "run_times": ["melt and quench on the learned potential PET-MAD-S 1.6 (with VASP's single points, to correct its pressure), 6 runs (98 to 103 atoms): 3,254 to 13,029 s each on 4 vCPUs (AMD EPYC, Intel Xeon).", "r²SCAN+rVV10 relaxation in VASP, 6 runs (98 to 103 atoms): 322 to 605 s each on 16 vCPUs (AMD EPYC, Intel Xeon).", "r²SCAN response to a field in VASP, 4 runs (98 to 103 atoms): 940 to 1,638 s each on 16 vCPUs (AMD EPYC).", "r²SCAN+rVV10 force constants in VASP, 4 runs (98 to 103 atoms): 590 to 740 s each on 16 vCPUs (AMD EPYC).", "r²SCAN+rVV10 elastic constants in VASP, 6 runs (98 to 103 atoms): 585 to 1,064 s each on 16 vCPUs (AMD EPYC, Intel Xeon).", "HSE06 levels in VASP, 4 runs (98 to 103 atoms): 189 to 213 s each on 16 vCPUs (AMD EPYC).", "r²SCAN optical spectrum in VASP, 4 runs (98 to 103 atoms): 570 to 863 s each on 16 vCPUs (AMD EPYC)."]}